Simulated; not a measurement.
{"formula": "Cu2ZnGeS4", "space_group": "Pmn2_1", "property": "point defect", "of": {"defect": "Cu on Zn's site"}, "method": {"name": "DD-RSH-CAM supercell at one k-point, with the atoms held where r²SCAN left them after a search in PBEsol, and corrected for its size", "program": "VASP 6.6.1, with our DFT code for the band gap and the permittivities, and pydefect 0.10.1 for the correction", "known_error": "This sort of defect wasn't checked systematically, but donors' levels deeper than 0.1 eV were 0.4 eV from measured ones on average, and anion vacancies' 0.2 eV."}, "notes": ["Charges from +1 to −3 were calculated, in a supercell of 64 atoms whose images lie 11.6 Å apart. There, at one mean-value k-point, away from Γ, VASP relaxed 14 defect structures with PBEsol, and then, with r²SCAN, the best at each charge that the defect held. A relaxation stops, often at its first step in the second functional, once it is predicted to gain under 4 meV more in the first or 8 meV in the second, and that gain is counted. One that runs out of steps may have up to 50 meV left. The size correction (after Kumagai and Oba) uses a static permittivity of 9.3 to 10.2 by axis.", "Where Cu has a partly filled d or f shell, its levels are less sure, since its structures and spins are r²SCAN's, and a hybrid too can misplace such a shell.", "Only the nearest neighbours are listed, so longer bonds may be left out.", "The remaining notes are on the crystal's structure and ground state.", "A real form can lie above another if it is made at high pressure or temperature. DFT can also misrank two forms, as r²SCAN puts rutile above anatase, and hcp Co above bcc.", "r²SCAN puts Cu's and Ag's filled d levels too high, so such a compound's gap is typically 0.6 to 1.1 eV too narrow, and can close."], "caution": "The crystal's structure or ground state is in some doubt; see the notes after the results.", "structure": {"cell": {"a": 7.414, "b": 6.482, "c": 6.17}, "sites": [["Cu", "4b", 0.2492, 0.17, 0], ["Zn", "2a", 0, 0.3437, 0.4924], ["Ge", "2a", 0, 0.6672, 0.9924], ["S", "2a", 0, 0.341, 0.8723], ["S", "2a", 0, 0.678, 0.3571], ["S", "4b", 0.2441, 0.8379, 0.8686]], "relaxed_in": "r²SCAN", "starting_structure": "a calculated one from the Materials Project"}, "values": {"host_band_gap_eV": 2.32, "stable_charges": [0, -1], "transition_levels": [{"charges": "0/-1", "above_valence_band_eV": 0.81, "below_conduction_band_eV": 1.51}]}, "ground_state": {"method": "r²SCAN", "program": "our DFT code", "energy_above_hull_meV_per_atom": 6, "magnetic_order": "none"}, "notes_on_the_results": {"notes": ["VASP then ran DD-RSH-CAM on three of the defect's structures and on the perfect cell, with the atoms held. Those are the states that were stable in r²SCAN or might become so, and the hybrid hasn't tested any other charge. The valence-band top is the perfect cell's highest level, moved by r²SCAN's step from its k-point to the true top, and the gap of 2.3 eV is DD-RSH-CAM's by our DFT code. DD-RSH-CAM's share of exact exchange falls from 100% at short range to 13% at long range, which is the inverse of the crystal's electronic permittivity, and is half way between at 0.4 Å. In our tests DD-RSH-CAM gives Cu₂O its measured gap, but makes those of CuCl, CuBr and CuI 0.5 to 0.8 eV too wide.", "As the Fermi level rises through the gap, the defect's charge goes from 0 to −1. (0/−1) lies 0.81 eV above the valence-band top and 1.51 eV below the conduction-band bottom. No positive state was found to be stable in the gap (though the crossing (+1/0) lies only 0.40 eV inside the valence band).", "Counting from the valence-band top, the study from r²SCAN's energies, in HSE06's gap of 1.8 eV, has (0/−1) at 0.11 eV. That puts (0/−1) 1.66 eV below HSE06's conduction-band bottom.", "At a charge of −1, it has 4 S at 2.27 to 2.31 Å, where Zn had 4 S at 2.32 to 2.36 Å. At a charge of 0, with one unpaired electron and 87% of the atoms' spin on one Cu, it has 4 S at 2.26 to 2.31 Å, where Zn had 4 S at 2.32 to 2.36 Å.", "The remaining notes are on the crystal's structure and ground state.", "The crystal lies 6 meV per atom above another structure of this formula, one from our own calculations in space group I-4."]}, "run_times": {"this_property": ["Our DFT code, r²SCAN DFPT permittivity and Born charges with their ground state (16 atoms, 96 k-points, 294-point k-mesh for the density and further k-points of its own for the field's response): 2.2 min on 16 vCPUs (AMD EPYC).", "Our DFT code, RPA@r²SCAN dielectric matrix at one q-point with its ground state (16 atoms, 2 k-points, 1,237 empty bands, 150 eV screening cutoff): 55 s on 16 vCPUs (AMD EPYC).", "Our DFT code, DD-RSH-CAM single point (16 atoms, 54 k-points): 3.2 min on 16 vCPUs (AMD EPYC).", "Our DFT code, DD-RSH-CAM's screened stand-in single point with band energies (16 atoms, 54 k-points, bands at 1 k-point): 2.9 min on 16 vCPUs (AMD EPYC).", "Our DFT code, r²SCAN single point (16 atoms, 36 k-points): 16 s on 4 vCPUs (AMD EPYC).", "Our DFT code, HSE06 single point with band energies (16 atoms, 54 k-points, bands at 1 k-point): 2.0 min on 16 vCPUs (AMD EPYC).", "Our DFT code, r²SCAN single point with band energies (16 atoms, 64 k-points, bands at 4 k-points): 22 s on 4 vCPUs (AMD EPYC).", "Our DFT code, r²SCAN DFPT Γ-point phonons, permittivity and Born charges with their ground state (16 atoms, 96 k-points, 294-point k-mesh for the density and further k-points of its own for the field's response): 3.4 min on 16 vCPUs (AMD EPYC).", "pydefect, finite-size charge corrections, 16 runs: 2 to 3 s each on 4 vCPUs, summing to 34 s.", "Its runs, timed or not, include those on the perfect crystal, and the semilocal search for the defect's structures."]}}